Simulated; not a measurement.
{"material": "amorphous SiO₂/largely crystalline HfO₂ with an oxide layer of 50% Mo and 50% Ta", "family": "dipole layers between amorphous silica and largely crystalline hafnia", "design": {"dopant": "Mo", "codopant": "Ta", "share": 50}, "added_cations_1e14_per_cm2": {"Mo": 3.63, "Ta": 3.63}, "method": "Learned potentials made this structure. NEP89 quenched the two films, and PET-MAD relaxed them, and then, with every mass set to 25 u, melted the middle of the stack at 5000 K, held it at 3200 K for 4.5 ps, cooled it to 1400 K in 9 ps and then to 100 K, and relaxed it. r²SCAN at 500 eV (PAW, Γ point, dipole correction) then relaxed it for up to 12 steps, towards 0.12 eV/Å. Atoms tagged 0 stayed where the potentials put them, and those tagged 2 moved as one body. The undoped stacks' and crystalline oxides' values were calculated beforehand in the DFT code, with the same PAW files. A threshold shift is the vacuum step of a blank, which is the same stack with a layer of HfO₂, less this stack's.", "check_against_measurements": "This method missed its check: for six elements, differences between mean shifts were 0.32 V off, where 0.25 was allowed and predicting no change gives 0.44. That supports a large change's direction, and not its size. The other quantities are unchecked. No measured shift was compared for Mo.", "limits": "There is no silicon channel, gate metal or fixed charge, and the layer was put at the interface by hand. The potentials have no explicit long-range electrostatics. PET-MAD's energies favour large dipoles more than r²SCAN's do, so it probably exaggerates differences between layers. The slab's free faces can set its gap. The melt's height is fixed by an assumed volume for each oxide, which the added thickness mostly repeats.", "note": "This is one small glass. Its step scatters from glass to glass by 0.6 to 1.2 V, depending on the layer, so only the mean of many is a prediction. A state's shares are as the DFT code divides it among the atoms, and another division would give other shares.", "zero_of_the_shifts": "The blank only adds HfO₂ to HfO₂, which should shift nothing, yet its vacuum step lies 0.26 ± 0.05 V from that of the stack with no layer, for an unknown cause. So the zero of these shifts is unsure by about that much, and those from the blank were mostly more negative than the measured ones.", "threshold_shift_of_all_cells_V": {"mean": -0.344, "standard_error": 0.074, "cells": 125, "mean_from_the_stack_with_no_layer": -0.078}, "r2SCAN": {"vacuum_step_hafnia_less_silica_eV": -2.126, "slab_gap_eV": 2.56, "highest_filled_state_shares": {"Si": 0.04, "O": 0.95, "Hf": 0.0, "Ta": 0.0, "Mo": 0.0}, "lowest_empty_state_shares": {"Si": 0.02, "O": 0.4, "Hf": 0.0, "Ta": 0.01, "Mo": 0.57}, "threshold_shift_V": 0.347, "largest_force_left_eV_per_angstrom": 2.373, "dopants": {"Mo": {"effective_coordination_number": 3.78, "oxygen_bond_angstrom": 1.774, "share_of_its_oxygens_on_Si": 0.31, "share_of_its_oxygens_on_Hf": 0.19}, "Ta": {"effective_coordination_number": 5.16, "oxygen_bond_angstrom": 1.943, "share_of_its_oxygens_on_Si": 0.11, "share_of_its_oxygens_on_Hf": 0.56}}, "Si_O_Si_bridges": 44, "oxygens_on_one_Si": 11, "O_O_bonds": 0}, "structure_from_the_learned_potentials": {"cell_angstrom": [10.5, 10.5, 30.0], "elements": "Si O O Si O O O O O O O O O O Si O O O O Si O Si O Si O O O Si O O Si O Si Si O O O O O Si O O Si Si Si Si Si O O O O O O Si Si O O O Si Si Si Si O O O O O O Si Si O O O O O Hf O O Hf Hf O O O Hf Hf O Hf O Hf O O Hf O O O O O O O O O O Hf Hf O Hf O Hf Hf Hf O O Hf O O O O O O O O Hf O O O O O O Hf O O Hf O Hf Hf O Hf O Hf Hf Hf O O O Ta O O Mo O O O O O O O O O O O O O Mo Ta O O O O Ta Mo O O Ta Mo O", "tags": "011000001100101101111111010100100110011011101011111001101100001100000110122221121212221222111222221221211121111121112211121121211222111122212122111111111111111111111111111111", "positions_angstrom": [[5.218, 5.362, 7.859], [1.637, 6.12, 11.447], [7.946, 3.931, 9.17], [4.324, 3.213, 5.97], [1.137, 1.319, 5.786], [6.629, 0.207, 5.988], [0.399, 10.289, 7.94], [4.559, 6.758, 7.3], [1.942, 4.439, 9.749], [4.979, 1.886, 12.094], [2.836, 3.386, 5.328], [2.194, 7.564, 6.516], [0.904, 8.087, 9.713], [7.838, 1.337, 8.106], [1.336, 3.092, 9.154], [9.905, 5.784, 9.908], [4.456, 1.588, 6.099], [9.023, 9.122, 9.605], [6.372, 4.018, 12.017], [8.787, 0.886, 11.93], [5.624, 5.806, 9.405], [4.576, 9.646, 9.281], [4.199, 10.278, 10.74], [8.3, 4.295, 16.465], [0.028, 6.51, 5.368], [8.371, 9.805, 11.958], [10.154, 7.907, 7.521], [0.405, 6.842, 10.683], [5.563, 3.87, 5.094], [4.366, 4.037, 7.393], [1.317, 1.841, 11.656], [4.326, 9.26, 6.147], [7.028, 4.199, 5.796], [9.396, 4.62, 8.908], [9.891, 7.636, 11.696], [3.38, 8.829, 8.512], [7.637, 2.713, 6.004], [5.68, 8.496, 9.562], [4.365, 10.407, 13.619], [1.472, 2.885, 6.065], [3.926, 4.029, 10.958], [7.451, 7.37, 10.923], [5.956, 7.116, 10.343], [0.607, 7.782, 6.198], [2.39, 4.605, 11.368], [0.201, 0.11, 6.319], [8.65, 8.474, 11.074], [5.544, 6.128, 14.56], [10.387, 1.17, 11.994], [8.101, 1.546, 13.226], [4.992, 7.001, 11.677], [1.792, 2.91, 7.656], [9.182, 0.542, 6.007], [5.274, 3.197, 11.131], [7.508, 2.361, 9.365], [9.522, 5.233, 7.417], [5.922, 2.593, 9.751], [1.637, 1.78, 10.057], [10.381, 8.952, 8.753], [7.81, 1.194, 6.504], [5.103, 0.162, 6.54], [3.623, 8.076, 7.087], [10.24, 3.257, 9.092], [8.208, 1.638, 10.623], [5.194, 0.178, 8.148], [0.514, 9.245, 5.483], [6.644, 5.122, 7.091], [0.252, 3.848, 5.591], [9.777, 5.136, 5.83], [4.006, 0.588, 12.162], [1.479, 3.405, 12.086], [8.309, 4.967, 5.108], [0.57, 1.859, 20.817], [5.383, 8.488, 23.081], [5.384, 5.769, 22.897], [1.886, 7.024, 24.478], [1.886, 5.77, 22.897], [5.726, 2.684, 14.946], [10.42, 8.603, 19.308], [5.381, 1.768, 24.47], [6.96, 1.753, 20.833], [3.631, 0.475, 24.835], [3.663, 9.86, 21.318], [7.132, 9.606, 23.367], [0.134, 4.361, 23.384], [1.88, 3.243, 23.088], [1.852, 0.251, 20.729], [7.13, 2.916, 24.904], [8.88, 1.768, 24.473], [8.883, 3.247, 23.092], [3.23, 5.096, 13.009], [7.068, 3.123, 13.635], [5.825, 0.452, 16.372], [7.132, 8.17, 24.901], [1.876, 0.52, 22.884], [8.887, 5.774, 22.903], [8.88, 0.521, 22.884], [1.885, 8.49, 23.08], [0.654, 0.175, 18.644], [0.131, 2.915, 24.906], [5.381, 0.517, 22.883], [7.342, 9.761, 21.247], [3.633, 4.358, 23.377], [1.882, 3.333, 20.469], [0.408, 4.623, 21.211], [5.324, 5.761, 20.848], [3.635, 8.172, 24.9], [3.728, 8.686, 18.853], [7.101, 3.263, 19.441], [8.865, 5.867, 20.61], [5.175, 4.76, 19.117], [7.037, 4.479, 21.209], [5.384, 7.022, 24.48], [9.614, 5.374, 16.704], [0.108, 7.094, 20.778], [3.451, 4.687, 21.325], [7.13, 0.474, 24.84], [3.636, 5.727, 24.852], [4.269, 3.926, 16.814], [0.021, 9.811, 21.19], [5.437, 9.609, 19.374], [3.634, 9.607, 23.363], [7.156, 5.584, 16.678], [5.375, 8.495, 15.398], [7.134, 5.727, 24.857], [6.936, 6.982, 20.7], [8.884, 8.493, 23.089], [3.324, 1.931, 20.941], [8.819, 0.697, 20.779], [5.384, 3.242, 23.085], [0.141, 5.728, 24.86], [1.88, 1.768, 24.471], [3.189, 0.244, 19.07], [5.032, 0.817, 20.594], [7.228, 8.605, 19.532], [0.735, 1.152, 16.397], [0.135, 9.608, 23.365], [0.128, 0.474, 24.84], [8.886, 7.025, 24.485], [1.992, 6.444, 20.909], [7.133, 4.361, 23.382], [4.139, 7.005, 17.684], [3.631, 2.916, 24.901], [0.138, 8.171, 24.899], [3.605, 5.259, 17.921], [3.576, 1.463, 16.235], [8.782, 9.885, 19.185], [6.712, 7.22, 16.017], [8.197, 4.129, 14.854], [5.431, 1.999, 18.76], [2.094, 5.553, 16.596], [3.942, 7.157, 20.39], [9.442, 2.983, 16.813], [2.09, 2.652, 18.493], [3.188, 9.529, 16.883], [7.101, 3.275, 17.257], [1.94, 8.482, 19.796], [2.447, 0.934, 12.363], [8.584, 4.594, 19.185], [0.495, 7.867, 17.452], [2.183, 5.227, 19.254], [0.53, 6.437, 16.351], [5.405, 2.358, 16.765], [8.812, 1.947, 19.108], [8.074, 7.694, 15.179], [8.838, 7.342, 19.165], [8.582, 0.374, 16.634], [4.452, 10.062, 15.5], [4.284, 6.481, 13.311], [6.762, 8.116, 17.564], [3.289, 7.716, 13.886], [2.248, 1.052, 17.546], [9.665, 1.328, 17.462], [0.471, 6.935, 14.76]]}, "structure_after_r2SCAN": {"cell_angstrom": [10.5, 10.5, 30.0], "elements": "Si O O Si O O O O O O O O O O Si O O O O Si O Si O Si O O O Si O O Si O Si Si O O O O O Si O O Si Si Si Si Si O O O O O O Si Si O O O Si Si Si Si O O O O O O Si Si O O O O O Hf O O Hf Hf O O O Hf Hf O Hf O Hf O O Hf O O O O O O O O O O Hf Hf O Hf O Hf Hf Hf O O Hf O O O O O O O O Hf O O O O O O Hf O O Hf O Hf Hf O Hf O Hf Hf Hf O O O Ta O O Mo O O O O O O O O O O O O O Mo Ta O O O O Ta Mo O O Ta Mo O", "tags": "011000001100101101111111010100100110011011101011111001101100001100000110122221121212221222111222221221211121111121112211121121211222111122212122111111111111111111111111111111", "positions_angstrom": [[5.218, 5.362, 7.859], [1.637, 6.131, 11.409], [7.952, 3.917, 9.174], [4.324, 3.213, 5.97], [1.137, 1.319, 5.786], [6.629, 0.207, 5.988], [0.399, 10.289, 7.94], [4.559, 6.758, 7.3], [1.958, 4.442, 9.714], [5.028, 1.838, 12.037], [2.836, 3.386, 5.328], [2.194, 7.564, 6.516], [0.908, 8.097, 9.712], [7.838, 1.337, 8.106], [1.343, 3.087, 9.143], [9.907, 5.775, 9.904], [4.456, 1.588, 6.099], [9.01, 9.089, 9.589], [6.378, 3.988, 11.96], [8.817, 0.84, 11.874], [5.583, 5.802, 9.426], [4.564, 9.648, 9.258], [4.084, 10.343, 10.633], [8.218, 3.859, 16.545], [0.028, 6.51, 5.368], [8.355, 9.774, 11.929], [10.154, 7.907, 7.521], [0.393, 6.846, 10.661], [5.563, 3.87, 5.094], [4.366, 4.037, 7.393], [1.328, 1.837, 11.632], [4.326, 9.26, 6.147], [7.028, 4.199, 5.796], [9.398, 4.61, 8.902], [9.887, 7.628, 11.685], [3.38, 8.829, 8.512], [7.637, 2.713, 6.004], [5.62, 8.491, 9.678], [4.42, 10.137, 13.341], [1.472, 2.885, 6.065], [3.884, 4.004, 11.049], [7.446, 7.325, 10.916], [5.93, 7.084, 10.394], [0.607, 7.782, 6.198], [2.337, 4.6, 11.327], [0.201, 0.11, 6.319], [8.633, 8.439, 11.053], [5.5, 5.554, 14.51], [10.426, 1.074, 11.879], [8.227, 1.515, 13.204], [5.034, 6.896, 11.799], [1.792, 2.91, 7.656], [9.182, 0.542, 6.007], [5.259, 3.187, 11.095], [7.486, 2.355, 9.352], [9.522, 5.233, 7.417], [5.892, 2.607, 9.703], [1.7, 1.792, 10.047], [10.381, 8.952, 8.753], [7.81, 1.194, 6.504], [5.103, 0.162, 6.54], [3.623, 8.076, 7.087], [10.247, 3.247, 9.11], [8.167, 1.616, 10.616], [5.194, 0.178, 8.148], [0.514, 9.245, 5.483], [6.644, 5.122, 7.091], [0.252, 3.848, 5.591], [9.777, 5.136, 5.83], [4.001, 0.581, 12.068], [1.405, 3.417, 12.053], [8.309, 4.967, 5.108], [0.468, 1.17, 20.418], [5.318, 7.8, 22.654], [5.319, 5.081, 22.47], [1.822, 6.336, 24.052], [1.82, 5.082, 22.47], [5.686, 2.137, 14.698], [10.368, 7.937, 18.852], [5.316, 1.08, 24.043], [6.885, 1.033, 20.456], [3.566, -0.213, 24.408], [3.571, 9.141, 20.883], [7.067, 8.918, 22.94], [0.068, 3.673, 22.958], [1.816, 2.555, 22.661], [1.768, -0.415, 20.304], [7.065, 2.227, 24.478], [8.815, 1.08, 24.046], [8.818, 2.558, 22.665], [3.101, 5.178, 13.022], [7.014, 2.969, 13.548], [5.619, -0.22, 16.094], [7.067, 7.482, 24.474], [1.812, -0.168, 22.457], [8.822, 5.086, 22.476], [8.815, -0.167, 22.457], [1.82, 7.802, 22.654], [0.657, -0.586, 18.304], [0.066, 2.227, 24.479], [5.316, -0.171, 22.456], [7.334, 9.049, 20.847], [3.568, 3.67, 22.95], [1.81, 2.638, 20.034], [0.335, 3.933, 20.752], [5.27, 5.095, 20.43], [3.57, 7.484, 24.473], [3.693, 8.023, 18.502], [6.952, 2.527, 19.065], [8.793, 5.178, 20.089], [5.124, 4.064, 18.737], [7.053, 3.8, 20.753], [5.319, 6.334, 24.053], [9.684, 4.871, 16.463], [0.007, 6.384, 20.323], [3.386, 3.994, 20.904], [7.065, -0.214, 24.413], [3.571, 5.039, 24.425], [4.033, 3.209, 16.486], [-0.035, 9.103, 20.779], [5.395, 8.938, 19.033], [3.569, 8.918, 22.936], [7.107, 5.173, 16.71], [5.649, 7.984, 14.827], [7.069, 5.039, 24.43], [6.901, 6.287, 20.245], [8.819, 7.805, 22.662], [3.219, 1.241, 20.539], [8.801, 0.028, 20.372], [5.318, 2.554, 22.658], [0.076, 5.039, 24.433], [1.815, 1.08, 24.045], [3.154, -0.43, 18.67], [4.95, 0.138, 20.192], [7.192, 7.966, 19.134], [0.554, 0.382, 16.032], [0.07, 8.92, 22.938], [0.063, -0.215, 24.413], [8.821, 6.337, 24.058], [1.9, 5.741, 20.466], [7.068, 3.672, 22.955], [4.296, 6.411, 17.346], [3.566, 2.228, 24.474], [0.073, 7.483, 24.472], [3.618, 4.673, 17.529], [3.418, 0.766, 15.798], [8.738, 9.242, 18.76], [6.791, 6.679, 15.757], [8.055, 3.836, 14.884], [5.321, 1.334, 18.438], [2.153, 5.218, 16.201], [3.882, 6.458, 20.009], [9.388, 2.484, 16.596], [1.931, 1.868, 18.096], [3.143, 8.827, 16.529], [6.922, 2.634, 16.942], [1.87, 7.691, 19.333], [2.487, 1.02, 12.405], [8.418, 3.961, 18.525], [0.371, 7.385, 16.92], [2.158, 4.527, 18.802], [0.501, 5.922, 15.87], [5.237, 1.654, 16.43], [8.737, 1.312, 18.758], [8.203, 6.955, 14.939], [8.773, 6.675, 18.7], [8.307, 0.02, 16.222], [4.387, 9.292, 15.074], [4.283, 6.4, 13.407], [6.813, 7.793, 17.133], [3.414, 7.76, 14.11], [2.147, 0.285, 17.135], [9.544, 0.784, 17.049], [0.408, 6.322, 14.257]]}, "run_times": ["melt and quench of 2 cells with the learned potential PET-MAD, 64 runs (174 atoms): 3,138 to 5,772 s each on 4 vCPUs (AMD EPYC, Intel Xeon).", "r²SCAN relaxation, 128 runs (174 atoms): 139 to 947 s each on 16 vCPUs (AMD EPYC, Intel Xeon).", "HSE06 single point, 4 runs (174 atoms): 534 to 1,585 s each on 16 vCPUs (AMD EPYC, Intel Xeon)."]}